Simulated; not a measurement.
{"material": "amorphous SiO₂/largely crystalline HfO₂ with an oxide layer of 50% Nd and 50% P", "family": "dipole layers between amorphous silica and largely crystalline hafnia", "design": {"dopant": "Nd", "codopant": "P", "share": 50}, "added_cations_1e14_per_cm2": {"Nd": 3.63, "P": 3.63}, "method": "Learned potentials made this structure. NEP89 quenched the two films, and PET-MAD relaxed them, and then, with every mass set to 25 u, melted the middle of the stack at 5000 K, held it at 3200 K for 4.5 ps, cooled it to 1400 K in 9 ps and then to 100 K, and relaxed it. r²SCAN in our DFT code at 500 eV (PAW, Γ point, dipole correction) then relaxed it for up to 12 steps, towards 0.12 eV/Å. Atoms tagged 0 stayed where the potentials put them, and those tagged 2 moved as one body. The undoped stacks' and crystalline oxides' values were calculated beforehand in our DFT code, with the same PAW files. A threshold shift is the vacuum step of a blank, which is the same stack with a layer of HfO₂, less this stack's. The learned potential is poor for open 4f shells, so it melted La in place of Nd, and only the DFT relaxation tells the two apart. There Nd is trivalent, with its 4f electrons held in the core, so their levels are left out of the gap. In trials with P alone, no chain of bonds joined the silica to the hafnia in 3 of 16 cells. The shift of such a cell is that of two separate faces with the oxide between them, and not of a bonded gate stack.", "check_against_measurements": "This method missed its check: for six elements, differences between mean shifts were 0.32 V off, where 0.25 was allowed and predicting no change gives 0.44. That supports a large change's direction, and not its size. The other quantities are unchecked. No measured shift was compared for Nd. No measured shift was compared for P.", "limits": "There is no silicon channel, gate metal or fixed charge, and the layer was put at the interface by hand. The potentials have no explicit long-range electrostatics. PET-MAD's energies favour large dipoles more than r²SCAN's do, so it probably exaggerates differences between layers. The slab's free faces can set its gap. The melt's height is fixed by an assumed volume for each oxide, which the added thickness mostly repeats.", "note": "This is one small glass. Its step scatters from glass to glass by 0.6 to 1.2 V, depending on the layer, so only the mean of many is a prediction. A state's shares are as our DFT code divides it among the atoms, and another division would give other shares.", "caution": "Some of these results are doubtful; see the notes after them.", "zero_of_the_shifts": "The blank only adds HfO₂ to HfO₂, which should shift nothing, yet its vacuum step lies 0.26 ± 0.05 V from that of the stack with no layer, for an unknown cause. So the zero of these shifts is unsure by about that much, and those from the blank were mostly more negative than the measured ones.", "threshold_shift_of_all_cells_V": {"mean": -0.519, "standard_error": 0.081, "cells": 128, "mean_from_the_stack_with_no_layer": -0.254}, "r2SCAN": {"vacuum_step_hafnia_less_silica_eV": -1.521, "slab_gap_eV": 3.545, "highest_filled_state_shares": {"O": 0.92, "Si": 0.02, "Hf": 0.0, "P": 0.0, "Nd": 0.06}, "lowest_empty_state_shares": {"O": 0.37, "Si": 0.0, "Hf": 0.6, "P": 0.03, "Nd": 0.0}, "threshold_shift_V": 0.17, "largest_force_left_eV_per_angstrom": 0.102, "dopants": {"Nd": {"effective_coordination_number": 4.08, "oxygen_bond_angstrom": 2.316, "share_of_its_oxygens_on_Si": 0.5, "share_of_its_oxygens_on_Hf": 0.44}, "P": {"effective_coordination_number": 3.87, "oxygen_bond_angstrom": 1.535, "share_of_its_oxygens_on_Si": 0.0, "share_of_its_oxygens_on_Hf": 0.8}}, "Si_O_Si_bridges": 44, "oxygens_on_one_Si": 8, "O_O_bonds": 0}, "structure_from_the_learned_potentials": {"cell_angstrom": [10.5, 10.5, 30.0], "elements": "O O O O Si O O Si O Si O Si O O O O O Si Si O O Si Si Si O Si O O O Si O O O Si Si O O O Si O Si O O Si O Si O O Si O O O O O Si O O O O O O Si O Si Si O O O Si O O Si O O Hf O O O O O Hf O Hf Hf O O O Hf Hf O Hf Hf O O Hf Hf O O O O O O O O O Hf O O Hf Hf O O O O O O O Hf O O O Hf Hf Hf O Hf Hf O O O Hf O O O Hf O O O Hf O Hf O Hf O P O Nd P O O Nd O O O P O Nd O P O O Nd O O O O O O", "tags": "111010101100111010101010011111110101000001110000000000011001110011110001112212122212112122222111111122121221212212112121112111222212211221112122111111111111111111111111", "positions_angstrom": [[2.65, 5.699, 11.561], [7.654, 8.239, 9.807], [7.109, 2.151, 12.453], [5.884, 2.443, 5.628], [10.02, 1.609, 10.94], [0.564, 1.267, 5.543], [0.436, 4.442, 18.126], [8.22, 1.629, 8.428], [8.88, 6.06, 9.502], [3.87, 5.206, 10.53], [4.979, 0.571, 7.393], [3.121, 4.092, 7.811], [6.588, 9.159, 12.178], [0.5, 9.314, 9.779], [1.137, 8.058, 11.993], [8.508, 2.124, 5.388], [9.174, 8.953, 11.79], [9.2, 8.319, 6.005], [1.515, 8.234, 9.105], [8.0, 7.351, 5.399], [5.607, 1.176, 9.835], [5.835, 0.018, 8.646], [7.708, 8.33, 11.449], [1.862, 1.843, 8.905], [3.276, 1.653, 5.759], [4.393, 7.788, 9.199], [8.666, 1.636, 10.02], [3.14, 4.986, 9.121], [10.395, 5.734, 11.748], [1.264, 6.532, 11.304], [8.184, 4.296, 11.277], [1.094, 6.787, 9.709], [7.012, 6.582, 7.676], [8.869, 5.723, 11.085], [3.934, 6.487, 6.298], [3.012, 8.508, 9.66], [9.583, 1.3, 7.625], [5.411, 6.386, 5.603], [4.66, 1.943, 6.578], [0.157, 7.94, 5.356], [6.974, 6.236, 6.075], [0.239, 0.344, 11.801], [3.139, 1.826, 9.851], [8.22, 3.258, 12.518], [1.915, 0.639, 7.814], [9.534, 1.0, 6.021], [1.792, 3.168, 7.943], [2.84, 7.321, 5.438], [8.152, 7.243, 8.636], [7.395, 0.229, 8.24], [2.162, 9.77, 5.553], [4.149, 7.168, 7.739], [7.429, 4.682, 5.757], [3.195, 5.057, 6.523], [1.643, 8.293, 5.936], [0.568, 3.653, 15.575], [4.79, 6.571, 10.249], [9.048, 9.944, 5.754], [7.467, 2.858, 7.67], [7.957, 6.768, 11.955], [4.614, 3.784, 10.86], [10.2, 3.625, 16.932], [4.41, 3.12, 7.667], [1.981, 0.748, 6.168], [4.499, 2.073, 10.706], [0.638, 2.056, 9.913], [5.418, 9.026, 9.038], [9.735, 2.541, 12.258], [7.337, 3.072, 6.062], [9.196, 7.953, 7.608], [1.437, 8.235, 7.532], [0.178, 9.253, 11.37], [6.841, 9.524, 15.904], [0.406, 8.4, 21.056], [2.222, 0.494, 24.216], [0.47, 6.893, 24.64], [5.526, 3.05, 15.098], [2.226, 9.741, 22.632], [8.802, 3.506, 19.545], [5.723, 9.748, 22.628], [9.221, 0.495, 24.214], [5.723, 7.221, 22.829], [10.257, 1.965, 19.468], [5.722, 0.498, 24.213], [8.568, 0.868, 19.842], [4.296, 7.743, 15.804], [5.722, 1.971, 22.823], [9.582, 5.081, 20.527], [7.473, 8.335, 23.112], [7.473, 4.452, 24.585], [5.722, 5.747, 24.217], [0.474, 3.08, 23.114], [3.974, 4.452, 24.589], [0.438, 3.229, 20.965], [0.647, 9.11, 16.88], [2.329, 3.898, 20.343], [6.787, 3.379, 20.962], [10.015, 10.06, 15.536], [2.513, 6.477, 17.128], [7.509, 5.738, 21.156], [0.472, 4.45, 24.585], [9.223, 7.216, 22.819], [7.265, 1.725, 17.307], [7.476, 6.895, 24.639], [7.526, 8.756, 20.914], [7.473, 3.085, 23.111], [2.222, 7.213, 22.826], [2.824, 5.978, 14.732], [3.971, 8.333, 23.116], [9.325, 9.352, 20.156], [7.473, 9.702, 24.587], [0.471, 9.7, 24.583], [9.534, 6.701, 19.43], [2.222, 1.963, 22.824], [5.837, 0.835, 19.954], [3.928, 8.615, 20.94], [3.97, 6.893, 24.644], [7.049, 2.15, 19.251], [9.224, 1.966, 22.825], [5.998, 8.702, 18.524], [3.937, 3.223, 21.102], [0.857, 6.465, 18.439], [3.972, 3.084, 23.114], [6.041, 7.836, 16.747], [7.399, 6.736, 15.847], [2.082, 9.399, 20.421], [2.222, 5.744, 24.218], [5.722, 4.499, 22.63], [3.972, 1.643, 24.64], [3.974, 9.702, 24.589], [7.348, 3.056, 15.629], [7.471, 1.645, 24.638], [9.22, 9.744, 22.629], [8.182, 1.403, 14.935], [5.704, 9.442, 20.303], [9.223, 4.493, 22.628], [0.472, 1.642, 24.643], [1.187, 5.615, 20.31], [8.305, 0.106, 16.553], [0.499, 0.237, 20.21], [9.222, 5.746, 24.212], [2.442, 1.964, 14.395], [0.473, 8.33, 23.111], [2.225, 4.492, 22.633], [2.698, 1.164, 18.178], [9.364, 9.541, 18.077], [3.288, 3.579, 15.525], [6.331, 4.822, 21.156], [1.498, 8.433, 18.71], [3.696, 1.906, 17.355], [5.962, 0.544, 13.42], [9.979, 2.069, 17.43], [4.403, 1.446, 12.158], [5.241, 5.405, 20.235], [4.963, 4.921, 18.668], [8.282, 4.036, 13.953], [9.224, 6.138, 15.037], [1.938, 8.308, 15.49], [2.878, 7.092, 15.754], [5.858, 3.724, 18.448], [10.365, 7.198, 16.802], [0.403, 1.519, 14.352], [3.48, 4.597, 18.719], [5.325, 6.057, 17.781], [1.686, 0.39, 17.302], [8.742, 4.304, 16.587], [3.23, 0.175, 19.239], [1.877, 2.242, 19.032]]}, "structure_after_r2SCAN": {"cell_angstrom": [10.5, 10.5, 30.0], "elements": "O O O O Si O O Si O Si O Si O O O O O Si Si O O Si Si Si O Si O O O Si O O O Si Si O O O Si O Si O O Si O Si O O Si O O O O O Si O O O O O O Si O Si Si O O O Si O O Si O O Hf O O O O O Hf O Hf Hf O O O Hf Hf O Hf Hf O O Hf Hf O O O O O O O O O Hf O O Hf Hf O O O O O O O Hf O O O Hf Hf Hf O Hf Hf O O O Hf O O O Hf O O O Hf O Hf O Hf O P O Nd P O O Nd O O O P O Nd O P O O Nd O O O O O O", "tags": "111010101100111010101010011111110101000001110000000000011001110011110001112212122212112122222111111122121221212212112121112111222212211221112122111111111111111111111111", "positions_angstrom": [[2.596, 5.662, 11.523], [7.637, 8.223, 9.798], [7.076, 1.984, 12.222], [5.884, 2.443, 5.628], [10.018, 1.552, 10.921], [0.564, 1.267, 5.543], [0.404, 4.176, 17.931], [8.22, 1.629, 8.428], [8.875, 6.037, 9.478], [3.856, 5.2, 10.529], [4.979, 0.571, 7.393], [3.121, 4.092, 7.811], [6.519, 9.08, 12.132], [0.453, 9.274, 9.784], [1.088, 8.0, 11.989], [8.508, 2.124, 5.388], [9.128, 8.878, 11.801], [9.2, 8.319, 6.005], [1.483, 8.207, 9.106], [8.0, 7.351, 5.399], [5.604, 1.182, 9.818], [5.835, 0.018, 8.646], [7.662, 8.264, 11.441], [1.862, 1.843, 8.905], [3.276, 1.653, 5.759], [4.372, 7.787, 9.205], [8.679, 1.615, 10.004], [3.141, 4.989, 9.114], [10.337, 5.689, 11.76], [1.216, 6.487, 11.285], [8.155, 4.225, 11.219], [1.04, 6.756, 9.694], [7.012, 6.582, 7.676], [8.819, 5.663, 11.045], [3.934, 6.487, 6.298], [2.976, 8.475, 9.673], [9.583, 1.3, 7.625], [5.411, 6.386, 5.603], [4.66, 1.943, 6.578], [0.157, 7.94, 5.356], [6.974, 6.236, 6.075], [0.186, 0.284, 11.809], [3.15, 1.847, 9.826], [8.134, 3.114, 12.398], [1.915, 0.639, 7.814], [9.534, 1.0, 6.021], [1.792, 3.168, 7.943], [2.84, 7.321, 5.438], [8.152, 7.243, 8.636], [7.395, 0.229, 8.24], [2.162, 9.77, 5.553], [4.149, 7.168, 7.739], [7.429, 4.682, 5.757], [3.195, 5.057, 6.523], [1.643, 8.293, 5.936], [0.44, 3.66, 15.284], [4.765, 6.573, 10.259], [9.048, 9.944, 5.754], [7.467, 2.858, 7.67], [7.895, 6.69, 11.912], [4.603, 3.782, 10.872], [10.157, 3.445, 16.679], [4.41, 3.12, 7.667], [1.981, 0.748, 6.168], [4.499, 2.066, 10.703], [0.657, 2.021, 9.938], [5.389, 9.033, 9.045], [9.708, 2.488, 12.232], [7.337, 3.072, 6.062], [9.196, 7.953, 7.608], [1.437, 8.235, 7.532], [0.124, 9.191, 11.373], [6.756, 9.293, 15.44], [0.624, 8.04, 20.618], [2.404, 0.136, 23.77], [0.651, 6.534, 24.194], [5.532, 2.688, 14.858], [2.407, 9.382, 22.186], [8.927, 3.072, 19.197], [5.905, 9.39, 22.182], [9.403, 0.137, 23.768], [5.904, 6.863, 22.383], [10.402, 1.593, 19.04], [5.904, 0.14, 23.767], [8.72, 0.462, 19.464], [4.385, 7.31, 15.334], [5.904, 1.613, 22.377], [9.778, 4.708, 20.035], [7.655, 7.976, 22.666], [7.655, 4.094, 24.139], [5.904, 5.389, 23.771], [0.656, 2.722, 22.668], [4.155, 4.093, 24.143], [0.626, 2.878, 20.515], [0.71, 8.812, 16.404], [2.504, 3.565, 19.879], [6.896, 2.994, 20.529], [10.053, 9.795, 15.1], [2.639, 6.124, 16.758], [7.682, 5.341, 20.699], [0.654, 4.092, 24.139], [9.405, 6.858, 22.373], [7.338, 1.267, 17.028], [7.657, 6.536, 24.193], [7.716, 8.352, 20.494], [7.655, 2.726, 22.665], [2.404, 6.855, 22.38], [2.826, 5.575, 14.371], [4.153, 7.974, 22.67], [9.504, 8.923, 19.702], [7.654, 9.344, 24.141], [0.653, 9.342, 24.137], [9.69, 6.446, 19.093], [2.404, 1.605, 22.378], [5.938, 0.399, 19.602], [4.091, 8.244, 20.489], [4.152, 6.535, 24.198], [7.189, 1.69, 18.947], [9.405, 1.608, 22.378], [6.21, 8.326, 18.082], [4.099, 2.88, 20.652], [1.014, 6.234, 18.067], [4.154, 2.726, 22.668], [6.128, 7.517, 16.276], [7.57, 6.581, 15.451], [2.254, 9.092, 19.988], [2.404, 5.386, 23.772], [5.904, 4.141, 22.184], [4.154, 1.285, 24.194], [4.156, 9.344, 24.143], [7.296, 2.788, 15.551], [7.653, 1.287, 24.192], [9.402, 9.386, 22.183], [8.146, 1.193, 14.678], [5.891, 9.0, 19.879], [9.405, 4.135, 22.182], [0.654, 1.283, 24.197], [1.43, 5.313, 19.885], [8.303, -0.277, 16.115], [0.652, -0.113, 19.799], [9.404, 5.388, 23.765], [2.334, 1.756, 14.18], [0.655, 7.972, 22.665], [2.406, 4.134, 22.187], [2.79, 0.832, 17.692], [9.454, 9.223, 17.63], [3.34, 3.302, 15.187], [6.494, 4.446, 20.699], [1.597, 8.179, 18.248], [3.798, 1.545, 16.861], [5.932, 0.444, 13.326], [10.087, 1.834, 16.988], [4.352, 1.406, 12.13], [5.425, 5.013, 19.742], [5.166, 4.524, 18.168], [8.142, 3.823, 13.862], [9.377, 5.729, 14.699], [2.042, 7.945, 15.099], [2.956, 6.716, 15.355], [6.107, 3.354, 17.931], [10.504, 6.866, 16.411], [0.264, 1.412, 14.221], [3.693, 4.151, 18.208], [5.487, 5.675, 17.289], [1.732, 0.087, 16.846], [8.682, 4.09, 16.434], [3.33, -0.153, 18.746], [1.996, 1.932, 18.541]]}, "notes_on_the_results": {"known_limit": "Where our DFT code holds a lanthanide's 4f shell in the core, it uses pslibrary's PAW files with an added f projector. That projector was set by agreement with VASP, so a repeat in VASP isn't wholly independent. "}, "run_times": ["melt and quench of 2 cells with the learned potential PET-MAD, 64 runs (168 atoms): 2,090 to 5,038 s each on 4 vCPUs (AMD EPYC, Intel Xeon).", "r²SCAN relaxation in our DFT code, 128 runs (168 atoms): 156 to 801 s each on 16 vCPUs (AMD EPYC, Intel Xeon).", "HSE06 single point in our DFT code, 4 runs (168 atoms): 459 to 855 s each on 16 vCPUs (AMD EPYC, Intel Xeon)."]}